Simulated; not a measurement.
{"formula": "MoNi15Al4", "space_group": "P4/mmm", "property": "magnetic ground state among collinear orders", "method": {"name": "r²SCAN", "program": "dft", "known_error": "On metals of V to Ni other than oxides and halides in our tests, it told rightly whether a magnet has a net moment or is an antiferromagnet in 82 of 96, made strong magnets' net moments 14% too large on average, and gave moments to 13 of 22 that have no magnetic order. Its competing phases and elements may have used any of our builds. Put on one zero, their energies agreed within 0.13 meV per atom in nine of ten, but about one magnetic run in fifty ended in another state."}, "notes": ["The moments are spins alone, and a site's is that within a sphere whose radius is about 0.4 of its atom's shortest bond.", "A label such as Ni2 counts that element's sites, in the structure's order.", "Moments that are too large can reverse the polarisation's sign, as they do in iron.", "In our tests r²SCAN made most magnetic metals' net moments too large, a few by over half. A weak moment can be several times too large, and even a large one may not be real."], "caution": "Some of these results are doubtful; see the notes after them.", "structure": {"cell": {"a": 3.544, "c": 17.643}, "sites": [["Mo", "1a", 0, 0, 0], ["Ni", "1c", 0.5, 0.5, 0], ["Ni", "2e", 0, 0.5, 0.5], ["Ni", "2h", 0.5, 0.5, 0.2011], ["Ni", "2h", 0.5, 0.5, 0.4003], ["Ni", "4i", 0, 0.5, 0.1008], ["Ni", "4i", 0, 0.5, 0.3018], ["Al", "2g", 0, 0, 0.205], ["Al", "2g", 0, 0, 0.4009]], "relaxed_in": "r²SCAN", "starting_structure": "a calculated one from the Alexandria database"}, "values": {"magnetic_order": "ferromagnetic", "kind_of_order_is_decided_in_this_method": false, "net_moment_μB_per_formula_unit": 2.14, "magnetisation_T": 0.11, "site_moments_μB": {"Ni2": 0.4, "Ni3": 0.06, "Ni4": 0.39, "Ni6": 0.25, "Al2": -0.03}, "spin_polarisation_at_fermi_level_percent": -47, "list_of_orders": [{"order": "spins opposed in none of the Ni4–Ni4 pairs at 3.52 Å and all of the Ni6–Ni6 pairs at 10.65 Å", "energy_meV_per_magnetic_atom": -0.1}, {"order": "parallel spins", "energy_meV_per_magnetic_atom": 0}, {"order": "spins opposed in all of the Ni4–Ni4 pairs at 3.52 Å and all of the Ni6–Ni6 pairs at 10.65 Å (0.3 μB on only 3/4 of the Ni)", "energy_meV_per_magnetic_atom": 10.9}]}, "ground_state": {"method": "r²SCAN", "program": "dft", "energy_above_hull_meV_per_atom": 1}, "notes_on_the_results": {"notes": ["By their coarse meshes of k-points, the list's energies can be several meV off.", "The polarisation is averaged over about 0.1 eV, and is negative since it favours the minority spin.", "The magnetic order is undecided, since the lowest states are too close to rank with confidence. One of them has opposed spins and no net moment, and the values are for another. DFT often gives a metal weak moments that the real one lacks, so this one's may not be real.", "This is the lowest state found from 25 collinear starts. The list's distances and energies, per magnetic atom, are from rougher runs with fewer k-points, on the structure relaxed from parallel spins. With the full k-points, and relaxed only where that promised a gain, the best other state lies within 0.1 meV per magnetic atom of it. The list leaves out the state without moments, which lies at +19.3. The atoms that count as magnetic here are 53% of the Ni."]}}